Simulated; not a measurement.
{"formula": "La3Co2Cu4", "space_group": "C2/m", "property": "magnetic ground state among collinear orders", "method": {"name": "r²SCAN", "program": "dft", "known_error": "On metals of V to Ni other than oxides and halides in our tests, it told rightly whether a magnet has a net moment or is an antiferromagnet in 82 of 96, made strong magnets' net moments 14% too large on average, and gave moments to 13 of 22 that have no magnetic order. Its competing phases and elements may have used any of our builds. Put on one zero, their energies agreed within 0.13 meV per atom in nine of ten, but about one magnetic run in fifty ended in another state."}, "notes": ["The moments are spins alone, and a site's is that within a sphere whose radius is about 0.4 of its atom's shortest bond.", "A label such as La2 counts that element's sites, in the structure's order.", "r²SCAN puts the magnetic metals Cr, Fe and Co too low in energy beside many of their compounds, so one that has been made can seem unstable, most of all where that element is among its competing phases.", "Plain r²SCAN's moments in the antiferromagnetic metals that we tested were about right where the measured ones are large, but 1 to 2 μB too high where those are about 2 μB or less. Plain r²SCAN also gives moments, small or large, to many metals that have no magnetic order."], "caution": "Some of these results are doubtful; see the notes after them.", "values": {"magnetic_order": "antiferromagnetic", "kind_of_order_is_decided_in_this_method": true, "net_moment_μB_per_formula_unit": 0.0, "site_moments_μB": {"La2": [0.05, -0.05], "Co": [1.49, -1.49], "Cu2": [0.04, -0.04]}, "list_of_orders": [{"order": "the ground state's order (spins opposed in none of the Co–Co pairs at 4.35 Å, all at 4.62 Å, all at 4.72 Å and none at 4.74 Å)", "energy_meV_per_magnetic_atom": -13.0}, {"order": "spins opposed in none of the Co–Co pairs at 4.35 Å, none at 4.62 Å, all at 4.72 Å and none at 4.74 Å", "energy_meV_per_magnetic_atom": -6.4}, {"order": "spins opposed in none of the Co–Co pairs at 4.35 Å, all at 4.62 Å, all at 4.72 Å and all at 4.74 Å", "energy_meV_per_magnetic_atom": -6.1}, {"order": "spins opposed in none of the Co–Co pairs at 4.35 Å, none at 4.62 Å, all at 4.72 Å and all at 4.74 Å", "energy_meV_per_magnetic_atom": -4.9}, {"order": "parallel spins", "energy_meV_per_magnetic_atom": 0}, {"order": "spins opposed in all of the Co–Co pairs at 4.35 Å, none at 4.62 Å, half at 4.72 Å and all at 4.74 Å", "energy_meV_per_magnetic_atom": 4.4}]}, "structure": {"cell": {"a": 10.716, "b": 4.317, "c": 8.155, "beta": 102.27}, "sites": [["La", "2a", 0, 0, 0], ["La", "4i", 0.3359, 0, 0.3403], ["Co", "4i", 0.3906, 0, 0.7228], ["Cu", "4i", 0.0576, 0, 0.3855], ["Cu", "4i", 0.279, 0, 0.9471]], "relaxed_in": "r²SCAN", "starting_structure": "a calculated one from the Alexandria database"}, "ground_state": {"method": "r²SCAN", "program": "dft", "energy_above_hull_meV_per_atom": 123}, "notes_on_the_results": {"notes": ["By their coarse meshes of k-points, the list's energies can be several meV off.", "Spins are parallel out to 4.32 Å, and opposed in all of the Co–Co pairs at 4.63 Å and in 2/3 at 4.72 Å.", "This is the lowest state found from 13 collinear starts. The list's distances and energies, per Co, are from rougher runs with fewer k-points, on the structure relaxed from parallel spins. With the two compared states relaxed and with the full k-points, this state lies 16.7 meV per Co below parallel spins. The list leaves out further states, from −4.1 up."]}}